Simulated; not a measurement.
{"material": "amorphous Hf₅₃Ti₄₇ oxide", "nominal_atomic_percent": {"Hf": 17.67, "O": 66.67, "Ti": 15.67}, "how_its_cells_were_made": "The learned potential PET-MAD-S 1.6 cooled 6 melts of about 102 atoms (starting temperature 3800 to 4200 K) at 85 to 92 K/ps, with its pressure corrected to DFT's, to 45% of their starting temperature, and then to 300 K in a few ps. VASP, in r²SCAN+rVV10 without spin, then relaxed each glass's atoms and volume at 0 K. Springs kept the hot anions from pairing. So fast a quench leaves more disorder than a real glass has, and the composition may really crystallise or unmix.", "cell": "Number 4 of 6. One cell's values scatter about the glass's.", "atoms_in_the_cell": {"Hf": 18, "O": 68, "Ti": 16}, "structure": {"method": "A learned potential's quench, last relaxed in r²SCAN+rVV10 by our DFT code.", "cubic_cell_side_angstrom": 10.574, "positions_angstrom": {"Hf": [[7.79, 6.65, 1.35], [6.77, 9.53, 2.65], [8.03, 9.42, 6.09], [8.68, 5.24, 9.27], [2.55, 2.52, 5.98], [0.41, 0.04, 4.19], [1.71, 10.42, 0.48], [10.18, 3.36, 4.56], [7.59, 1.62, 10.48], [0.17, 7.83, 7.11], [5.91, 3.54, 5.3], [2.52, 7.93, 3.94], [5.47, 6.36, 3.79], [5.42, 5.9, 8.84], [2.69, 4.72, 3.46], [10.19, 0.24, 8.09], [0.51, 7.39, 1.24], [2.76, 5.51, 6.7]], "O": [[2.21, 8.63, 1.83], [0.83, 1.72, 5.35], [7.96, 3.12, 9.14], [1.53, 4.25, 5.07], [4.91, 7.99, 8.54], [9.64, 5.36, 4.94], [10.25, 9.91, 6.03], [7.02, 9.18, 9.34], [3.44, 8.79, 6.46], [6.71, 2.81, 1.39], [3.37, 6.14, 4.77], [8.55, 4.84, 0.74], [9.63, 6.12, 7.62], [4.77, 8.2, 4.59], [1.95, 7.06, 7.91], [2.06, 3.29, 10.39], [6.7, 2.21, 4.09], [0.87, 3.64, 2.52], [5.29, 9.05, 0.94], [4.0, 3.92, 6.01], [9.21, 7.64, 5.56], [7.98, 8.67, 1.1], [8.89, 3.73, 2.99], [9.49, 1.44, 3.84], [1.2, 7.2, 5.46], [6.18, 2.51, 7.09], [8.53, 3.36, 5.9], [1.36, 6.36, 3.07], [8.23, 0.61, 7.15], [7.06, 6.39, 9.98], [6.16, 5.59, 1.92], [3.11, 2.1, 7.99], [2.49, 9.97, 4.39], [5.95, 9.83, 6.21], [5.87, 0.99, 9.53], [3.87, 6.92, 2.55], [6.8, 5.33, 5.04], [7.53, 0.55, 1.73], [6.95, 7.54, 3.09], [0.99, 1.02, 9.52], [7.07, 7.58, 6.53], [4.17, 1.21, 5.91], [9.51, 7.03, 10.33], [1.23, 9.47, 8.0], [4.26, 6.54, 10.52], [7.95, 9.84, 4.2], [3.24, 1.11, 0.94], [4.87, 4.34, 3.59], [2.94, 2.51, 3.69], [9.33, 2.18, 1.0], [9.56, 6.64, 2.41], [3.42, 4.08, 1.62], [8.94, 0.24, 9.75], [9.24, 8.85, 8.1], [1.71, 6.1, 0.34], [0.08, 9.17, 0.29], [4.79, 6.25, 6.83], [5.15, 10.51, 3.41], [1.55, 3.9, 7.44], [1.09, 0.78, 2.23], [7.23, 5.21, 7.72], [0.3, 8.68, 3.5], [5.13, 4.27, 10.29], [10.37, 4.1, 9.82], [4.15, 10.3, 8.31], [3.03, 9.06, 10.12], [10.07, 2.23, 7.84], [3.51, 5.05, 8.6]], "Ti": [[5.23, 8.07, 6.61], [8.2, 5.99, 6.25], [3.02, 4.87, 10.4], [8.81, 8.9, 10.04], [10.28, 6.9, 4.14], [8.0, 2.05, 2.87], [0.98, 2.94, 8.92], [3.81, 7.92, 0.96], [5.39, 4.02, 1.49], [4.37, 10.19, 4.93], [4.7, 1.38, 7.84], [5.4, 9.67, 9.68], [9.95, 3.78, 1.25], [2.87, 8.71, 8.21], [8.11, 2.42, 7.37], [2.34, 2.23, 2.01]]}}, "density": {"method": "The volume that VASP's r²SCAN+rVV10 gave after the learned potential's quench.", "known_error": "It was 4% from the measured density (root mean square) in 45 oxide glasses and dense films.", "g_per_cm3": 7.12}, "thermal_conductivity": {"method": "Calculated by the harmonic theory of Allen and Feldman, in r²SCAN+rVV10 without spin, by our plane-wave PAW DFT code. That relaxed the cell's atoms again at its volume, to 0.003 eV/Å, and found its force constants by perturbation theory, at 500 eV and Γ. They were interpolated to 4×4×4 wavevectors, with the long-ranged forces of the Born charges. A mode's diffusivity sums its couplings to the others by the heat flux, and we gave that sum's delta function a Gaussian's standard deviation of 1.2 meV, which is four spacings of the lower half of the modes. The modes have Bose–Einstein statistics, and the structure is frozen at every temperature. Anharmonicity, the long free paths of sound waves, any electrons' heat and a film's interfaces are left out.", "known_error": "It usually reads low, and it failed its check on films. For about 55 bulk oxide glasses at room temperature, it gave a median 0.8 of the measured value, and 0.65 to 1.1 for eight in ten. About a quarter of those were measured as diffusivities, which we multiplied by our own heat capacities. For 19 oxide and nitride films the median was 0.8 too, but that range was 0.5 to 1.6, and it predicted the changes between one laboratory's films no better than assuming none. In–Zn and In–Ga–Zn oxides read 0.45 to 0.75, and no oxide of Hf or Zr could be checked. Other temperatures are nearly unchecked, and the cold values can be much lower still, as Si₃N₄'s was at 100 K.", "at_300_k_w_per_m_k": 0.916, "along_x_y_and_z_at_300_k_w_per_m_k": [0.907, 0.903, 0.937], "by_temperature_w_per_m_k": {"100 K": 0.408, "150 K": 0.59, "200 K": 0.733, "250 K": 0.838, "300 K": 0.916, "400 K": 1.01, "500 K": 1.07, "600 K": 1.1}}, "dielectric_response": {"method": "Perturbation theory in r²SCAN+rVV10 by our DFT code, on a shifted 2×2×2 mesh, with the ions' part from the harmonic modes at Γ. One soft mode can dominate that part in a cell.", "known_error": "These weren't themselves checked against measurements. In 356 oxide cells both constants were a median 2% above those of a method in VASP, whose static constant erred by about 25% against measured oxides. That one was 1.6 to 1.8 times too high for five of nine films with much La or Zr, and only 0.4 to 0.6 of the four highest measured constants, those of Nb₂O₅, SrTa₂O₆, LaLuO₃ and a bismuth borate.", "electronic_dielectric_constant": 4.98, "static_dielectric_constant": 23.7, "mean_born_charges_e": {"Hf": 5.28, "O": -2.57, "Ti": 4.97}}, "run_times": ["r²SCAN+rVV10 relaxation, perturbation theory with a field and Allen–Feldman sums in our DFT code (102 atoms): 790 s on 16 vCPUs (AMD EPYC)."]}